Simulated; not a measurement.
{"formula": "Zn2GeSiN4", "space_group": "P2_1", "property": "point defect", "of": {"defect": "interstitial H"}, "method": {"name": "HSE06 supercell at one k-point, with the atoms held where r²SCAN left them after a search in PBEsol, and corrected for its size", "program": "VASP 6.6.1, with our DFT code for the band gap and the permittivities, and pydefect 0.10.1 for the correction", "known_error": "Hydrogen's levels were 0.09 eV from measured ones on average in eight semiconductors, though in wide gaps it came out deep where a shallow state is also seen."}, "notes": ["Charges from +1 to −1 were calculated, in a supercell of 64 atoms whose images lie 9.7 Å apart. There, at one mean-value k-point, away from Γ, VASP relaxed eleven defect structures with PBEsol, and then, with r²SCAN, the best at each charge that the defect held. A relaxation stops, often at its first step in the second functional, once it is predicted to gain under 4 meV more in the first or 8 meV in the second, and that gain is counted. One that runs out of steps may have up to 50 meV left. The size correction (after Kumagai and Oba) uses a static permittivity of 9.3 to 10.1 by axis.", "Only its likeliest places were calculated, so a lower one may have been missed. Only the nearest neighbours are listed, so longer bonds may be left out.", "The remaining notes are on the crystal's structure and ground state.", "The gap in r²SCAN is typically 20 to 30% too narrow, by our tests."], "caution": "Some of these results are doubtful; see the notes after them.", "values": {"host_band_gap_eV": 4.16, "stable_charges": [1, -1], "transition_levels": [{"charges": "+1/-1", "above_valence_band_eV": 3.39, "below_conduction_band_eV": 0.77}]}, "structure": {"cell": {"a": 5.343, "b": 5.098, "c": 6.342, "beta": 90.25}, "sites": [["Zn", "2a", 0.0787, 0, 0.3721], ["Zn", "2a", 0.4106, 0.5009, 0.8788], ["Ge", "2a", 0.4245, 0.503, 0.3704], ["Si", "2a", 0.0742, -0.0011, 0.8786], ["N", "2a", 0.0573, 0.3423, 0.9035], ["N", "2a", 0.091, 0.4007, 0.3482], ["N", "2a", 0.3864, 0.8991, 0.8603], ["N", "2a", 0.4361, 0.8653, 0.3879]], "relaxed_in": "r²SCAN", "starting_structure": "a calculated one from the Materials Project"}, "ground_state": {"method": "r²SCAN", "program": "our DFT code", "energy_above_hull_meV_per_atom": 6, "magnetic_order": "none"}, "notes_on_the_results": {"notes": ["VASP then ran HSE06 on three of the defect's structures and on the perfect cell, with the atoms held. Those are the states that were stable in r²SCAN or might become so, and the hybrid hasn't tested any other charge. The valence-band top is the perfect cell's highest level, moved by r²SCAN's step from its k-point to the true top, and the gap of 4.2 eV is HSE06's by our DFT code.", "As the Fermi level rises through the gap, the defect's charge goes from +1 to −1. (+1/−1) lies 3.39 eV above the valence-band top and 0.77 eV below the conduction-band bottom. It takes more than one electron at once (negative U), and there the charge 0 lies 0.73 eV higher by a hydrogen-like estimate.", "Counting from the valence-band top, the study from r²SCAN's energies, in the same gap, has (+1/−1) at 3.34 eV.", "At a charge of +1, it has 1 N at 1.04 Å. At a charge of −1, it has 1 Ge at 1.70 Å, 1 Zn at 1.82 Å and 1 Si at 1.83 Å.", "HSE06 often makes so wide a gap too narrow, by a few tenths of an eV or, in the widest, by over 2 eV, so levels may lie further from one edge or both than is given, and one just inside the true gap may be missed."]}, "run_times": {"this_property": ["Our DFT code, r²SCAN single point (16 atoms, 54 k-points): 17 s on 4 vCPUs (Intel Xeon Platinum 8259CL).", "Our DFT code, HSE06 single point with band energies (16 atoms, 36 k-points, bands at 3 k-points): 67 s on 16 vCPUs (Intel Xeon).", "Our DFT code, r²SCAN single point with band energies (16 atoms, 108 k-points, bands at 4 k-points): 25 s on 4 vCPUs (Intel Xeon 6975P-C).", "Our DFT code, r²SCAN DFPT Γ-point phonons, permittivity and Born charges with their ground state (16 atoms, 54 k-points, further k-points of its own for the field's response): 1.7 min on 4 vCPUs (Intel Xeon 6975P-C).", "pydefect, finite-size charge corrections, 13 runs: 2 to 3 s each on 4 vCPUs (AMD EPYC), summing to 27 s.", "Its runs, timed or not, include those on the perfect crystal, and the semilocal search for the defect's structures."]}}